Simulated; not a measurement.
{"formula": "SrY2O4", "space_group": "Cmcm", "property": "band gap", "method": {"name": "HSE06, without phonons or spin–orbit coupling, but for the values that name the coupling", "program": "dft"}, "notes": ["Coordinates of k are in the reciprocal axes of the conventional cell."], "structure": {"cell": {"a": 3.363, "b": 11.15, "c": 11.096}, "sites": [["Sr", "4c", 0, 0.1128, 0.25], ["Y", "8f", 0, 0.3669, 0.0727], ["O", "4a", 0, 0, 0], ["O", "4c", 0, 0.4545, 0.25], ["O", "8f", 0, 0.2645, 0.6087]], "relaxed_in": "r²SCAN", "starting_structure": "a calculated one from the Alexandria database"}, "values": {"band_gap_eV": 4.7, "gap_type": "indirect", "valence_top_at": "Γ", "conduction_bottom_at": "zone-boundary point k = (0, 1, 0)", "least_direct_gap_eV": 4.76, "least_direct_gap_at": "zone-boundary point k = (0, 1, 0)", "band_gap_with_spin_orbit_eV": 4.69}, "measured": ["Measured on SrY2O4 (Pnma): band gap 6.1 eV (vacuum-ultraviolet reflectance)."], "ground_state": {"method": "r²SCAN", "program": "dft", "energy_above_hull_meV_per_atom": 32, "band_gap_eV": 3.68, "magnetic_order": "none"}, "notes_on_the_results": {"notes": ["The gap with spin–orbit coupling is HSE06's, less the 0.01 eV that the coupling takes from the gap in r²SCAN on this structure.", "The remaining notes are on the crystal's structure and ground state.", "The crystal lies 32 meV per atom above another structure of this formula, a measured one (COD 2002282) in space group Pnma."], "on_the_method": {"known_error": "In our tests on crystals other than halides to which it gave 4 to 6 eV, HSE06 missed 14 measured band gaps by 0.4 eV on average, nearly always too narrow, and 28 edges of absorption by as much, either way."}}, "run_times": {"this_property": ["HSE06 single point with band energies (14 atoms, 24 k-points, bands at 4 k-points): 13 s on 16 vCPUs (AMD EPYC).", "r²SCAN+SOC single point with band energies (14 atoms, 48 k-points, with a search for the band edges over many further k-points): 13 s on 16 vCPUs (AMD EPYC).", "Together these used 6.9 vCPU-minutes.", "Of these, the runs added for a study of the band edges with spin–orbit coupling (methods run: r²SCAN+SOC) used 3.5 vCPU-minutes.", "A calculation may also rest on runs that weren't added for it."]}}